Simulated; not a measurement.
{"subject": "A step of wet etching: the Si–O bond of Si(OSiH₃)(OH)F–OSiH₃, attacked in water by H₂PO₄⁻, with 3 further water molecules", "context": "The cluster is a free molecule that stands for one site of SiO₂, with no lattice to hold it. The etchant is met in hot phosphoric acid. Clusters and etchants are crossed systematically, so this needn't be a workable etch, and one step's rate isn't a film's etch rate.", "cluster_smiles": "O[Si:1](F)(O[SiH3])[O:2][SiH3]", "etchant_smiles": "[O-:3]P(O)(O)=O", "numbered_atoms": "1 is the centre, 2 leaves it, and 3 or an atom like it attacks. Protons on N, O, S and halogens are free to move, so the names are of the starting forms.", "total_charge": -1, "method": {"search": "A learned potential (OrbMol-v2), with a correction for the solvent that we fitted to DFT, searched at random for the complexes, intermediates and saddles, with protons passing directly or by way of the other molecules. It kept only paths on which the named etchant breaks the named bond, though a water may bind the centre too, and which leave the cluster's other bonds whole. So an attack by another of the molecules, on another bond or on a capping group may be faster. Most of that search ran on a quicker network that we taught to copy the potential, which then refined the lowest. All structures are closed shells, so no path by way of radicals, or of the solid's own electrons and holes, was searched.", "structures_and_vibrations": "B3LYP-D4 in PySCF, in a C-PCM continuum of water with SMD's radii (but at least 2 Å for metals), then converged the lowest candidates, followed each saddle downhill to both its ends by relaxations in short steps, and gave the vibrations, by differences of its forces. Its basis is def2-SVP on H to F, and def2-TZVP on heavier atoms without the main groups' f functions, with diffuse functions on N, chalcogens and halogens. Every structure, vibration and energy here is from DFT or beyond. ", "energies": "Final energies are single points by PySCF, in the def2-TZVPD basis with density fitting, in SMD's continuum of water at 25 °C, with SMD18's radii for Br and I and at least 2 Å for each metal. Elements past Kr have def2's scalar-relativistic core potentials, and there is no other relativity, no spin–orbit coupling and no counterpoise correction. The second continuum is C-PCM, with 1.2 times the van der Waals radii (1.32 Å for H, and at least 2.4 Å for metals) and no surface tensions. The values in a vacuum are on the same structures. There most ions with two or more negative charges don't bind their last electrons, which only the basis holds in. CCSD(T) is a composite estimate of its basis limit in a vacuum, with ωB97M-V's solvation energy added: Hartree–Fock in quadruple zeta, MP2's correlation extrapolated from triple and quadruple zeta (both by PySCF), and Psi4's DLPNO-CCSD(T) less its local MP2 in triple zeta, with its normal cut-offs, but for a tight one on pairs and looser ones on triples. The bases are jun-cc-pV(n+d)Z for H, B to F and Al to Cl, cc-pwCVnZ for the d block, and aug-cc-pwCVnZ less its highest diffuse shell for the heavier p block, with core potentials from Cu on. The d block's outer cores and the heavier p block's d shells are correlated, and other cores are frozen. On 14 small reactions of ours, the local approximation was 0.014 eV (0.6% of their mean size) from canonical CCSD(T) on average, and at most 0.04 eV (3%), and bound every complex a little too weakly.", "charges_and_bond_orders": "Charges, Wiberg's bond orders (both in intrinsic atomic orbitals) and frontier levels are ωB97M-V's in SMD. Atoms are numbered by their lines in that point's own structure, and angles are in degrees.", "free_energies": "A free energy adds to each method's energy the zero-point and thermal terms of a rigid rotor and harmonic oscillator, with Grimme's free-rotor entropy for soft modes, at 1 mol/L. Each state is the lowest arrangement that was found for it, with no symmetry number or entropy of conformers, so values are for one bond. Changes of conformer and of hydrogen bonds, the moves of protons away from an intermediate's centre or within the reactants' and products' complexes, and a metal's uptake of water are all taken to be fast.", "barriers_and_rates": "The barrier is the largest rise in free energy along the path, from the separate reactants, their complex, or any intermediate that is reached before that rise's top. B3LYP-D4, with estimated thermal terms, judges which minima off the path are so reached. But where such a minimum seemed deep enough to raise the barrier, and its way in lay within about 30 kJ/mol of that top, ωB97M-V at 25 °C settles it for all methods. Every method's barrier is along the path that is lowest by ωB97M-V, which needn't be its own lowest. Rates are Eyring's, with no tunnelling or recrossing. The continuum is that of pure water at 25 °C at every temperature, which is a rough stand-in for a hot or concentrated bath, and its own entropy is counted in the energy. Bringing molecules together costs a gas's entropy here, so a barrier from the separate reactants probably grows too fast with temperature, by roughly 15 kJ/mol in 100 K, and these rates give no reliable activation energy."}, "known_errors": "These calculations missed their check against measurements, in every method. On 31 measured rates of molecules in water, ωB97M-V's barriers are 13 kJ/mol (17%) off on average, which is over a hundredfold in rate. It orders 49 of 53 clearly different pairs of molecules' rates rightly, but its differences are about as far off as the measured ones are large. Against 19 etch rates of Si, Ge and their compounds, each taken as one site's barrier, it's 27 kJ/mol (30%) off, and orders only 16 of 21 clear pairs rightly, so it doesn't predict selectivities. Its 22 activation energies are 30 kJ/mol (51%) too low on average. No molecule tested an oxidation, fluoride's attack on Si, or any bond of Si or Ge but Si–O, and nothing tested HfO₂, ZrO₂, a low-k film or any III–V compound but AlN. For Si–O bonds, ωB97M-V's barriers are 13 kJ/mol (19%) too high on average for four methylsiloxanes with H₃O⁺ and OH⁻, but 30 (30%) too low against six etch rates of silica. In our own tests, three new searches in place of the one, with an earlier and less thorough way of following them up, moved 102 barriers by 4 kJ/mol (6%) on average, 13 of them by over 10, and by at most 26. Converging and vibrating the structures again in a triple-zeta basis on every atom moved 21 smaller cases' barriers by 1.2 kJ/mol (1.4%) on average, and by at most 4. The forces leave out the grid's response. Adding it, on a finer grid, moved 34 structures' free energies by 0.3 kJ/mol on average (0.4% of a typical barrier), and by at most 3.", "separate_reactants": {"about": "The zero of every level is the cluster alone at 1 mol/L, and the etchant together with its waters at 1 mol/L, each in the continuum.", "cluster": {"centre": "Si2", "centre's_charge": 2.02, "centre's_neighbours": [{"atoms": "Si2–O6", "group": "O(Si), which leaves", "length_ang": 1.603, "bond_order": 0.75, "charge": -1.02, "hydrogen_bonds_accepted": 0}, {"atoms": "Si2–O1", "group": "OH", "length_ang": 1.622, "bond_order": 0.77, "charge": -0.91, "hydrogen_bonds_accepted": 0, "angle_from_the_leaving_atom": 109}, {"atoms": "Si2–F3", "group": "F", "length_ang": 1.608, "bond_order": 0.62, "charge": -0.58, "hydrogen_bonds_accepted": 0, "angle_from_the_leaving_atom": 107}, {"atoms": "Si2–O4", "group": "O(Si)", "length_ang": 1.606, "bond_order": 0.75, "charge": -1.02, "hydrogen_bonds_accepted": 0, "angle_from_the_leaving_atom": 113}], "highest_filled_eV": -11.228, "lowest_empty_eV": 0.647}, "etchant_with_its_waters": {"molecules": "H₂PO₄⁻ + 3 H₂O", "highest_filled_eV": -10.132}}, "mechanism": "associative: the centre takes a new group, and the bond breaks afterwards", "lowest_path_found": [{"point": "the reactants' complex", "molecules": "Si₃H₇O₃F + H₂PO₄⁻ + 3 H₂O", "free_energy_at_25_C_kJ_per_mol": {"ωB97M-V": -1.7, "PBE0-D3(BJ)": -2.1, "r²SCAN-D4": -6.0, "LC-ωPBE-D3(BJ)": -2.2, "ωB97M-V in C-PCM": -6.9}, "energy_without_thermal_terms_by_ωB97M-V_kJ_per_mol": -65.9, "centre": "Si2", "centre's_charge": 1.99, "centre's_neighbours": [{"atoms": "Si2–O6", "group": "O(Si), which leaves", "length_ang": 1.614, "bond_order": 0.73, "charge": -1.02, "hydrogen_bonds_accepted": 0}, {"atoms": "Si2–O1", "group": "OH", "length_ang": 1.611, "bond_order": 0.81, "charge": -0.94, "hydrogen_bonds_accepted": 0, "angle_from_the_leaving_atom": 115}, {"atoms": "Si2–F3", "group": "F", "length_ang": 1.615, "bond_order": 0.61, "charge": -0.59, "hydrogen_bonds_accepted": 0, "angle_from_the_leaving_atom": 104}, {"atoms": "Si2–O4", "group": "O(Si)", "length_ang": 1.615, "bond_order": 0.73, "charge": -1.02, "hydrogen_bonds_accepted": 0, "angle_from_the_leaving_atom": 113}]}, {"point": "saddle 1", "what": "Between the two ends of its descents, Si2–O10 forms.", "unstable_mode_per_cm": "110i", "that_mode_mostly_changes": ["Si2–O10"], "free_energy_at_25_C_kJ_per_mol": {"ωB97M-V": 18.5, "PBE0-D3(BJ)": 22.6, "r²SCAN-D4": 16.5, "LC-ωPBE-D3(BJ)": 19.2, "ωB97M-V in C-PCM": 14.7}, "energy_without_thermal_terms_by_ωB97M-V_kJ_per_mol": -51.1, "centre": "Si2", "centre's_charge": 1.94, "centre's_neighbours": [{"atoms": "Si2–O6", "group": "O(Si), which leaves", "length_ang": 1.629, "bond_order": 0.72, "charge": -1.01, "hydrogen_bonds_accepted": 0}, {"atoms": "Si2–O1", "group": "OH", "length_ang": 1.625, "bond_order": 0.8, "charge": -0.92, "hydrogen_bonds_accepted": 0, "angle_from_the_leaving_atom": 121}, {"atoms": "Si2–F3", "group": "F", "length_ang": 1.651, "bond_order": 0.56, "charge": -0.62, "hydrogen_bonds_accepted": 0, "angle_from_the_leaving_atom": 97}, {"atoms": "Si2–O4", "group": "O(Si)", "length_ang": 1.648, "bond_order": 0.67, "charge": -1.0, "hydrogen_bonds_accepted": 1, "angle_from_the_leaving_atom": 116}, {"atoms": "Si2–O10", "group": "O(P)", "length_ang": 2.291, "bond_order": 0.2, "charge": -1.0, "hydrogen_bonds_accepted": 1, "angle_from_the_leaving_atom": 81}]}, {"point": "intermediate 1", "what": "an adduct", "molecules": "Si₃H₉PO₇F⁻ + 3 H₂O", "free_energy_at_25_C_kJ_per_mol": {"ωB97M-V": 11.4, "PBE0-D3(BJ)": 15.2, "r²SCAN-D4": 9.9, "LC-ωPBE-D3(BJ)": 10.7, "ωB97M-V in C-PCM": 8.1}, "energy_without_thermal_terms_by_ωB97M-V_kJ_per_mol": -56.3, "centre": "Si2", "centre's_charge": 1.91, "centre's_neighbours": [{"atoms": "Si2–O6", "group": "O(Si), which leaves", "length_ang": 1.66, "bond_order": 0.68, "charge": -1.02, "hydrogen_bonds_accepted": 0}, {"atoms": "Si2–O1", "group": "OH", "length_ang": 1.68, "bond_order": 0.68, "charge": -0.87, "hydrogen_bonds_accepted": 1, "angle_from_the_leaving_atom": 121}, {"atoms": "Si2–F3", "group": "F", "length_ang": 1.729, "bond_order": 0.48, "charge": -0.65, "hydrogen_bonds_accepted": 0, "angle_from_the_leaving_atom": 91}, {"atoms": "Si2–O4", "group": "O(Si)", "length_ang": 1.662, "bond_order": 0.68, "charge": -1.02, "hydrogen_bonds_accepted": 0, "angle_from_the_leaving_atom": 120}, {"atoms": "Si2–O10", "group": "O(P)", "length_ang": 1.806, "bond_order": 0.47, "charge": -0.99, "hydrogen_bonds_accepted": 0, "angle_from_the_leaving_atom": 91}]}, {"point": "saddle 2", "what": "Between the two ends of its descents, Si2–O6 breaks and H23 moves from O10 to O6.", "unstable_mode_per_cm": "324i", "that_mode_mostly_changes": ["O10–H23", "O6–H23"], "free_energy_at_25_C_kJ_per_mol": {"ωB97M-V": 38.1, "PBE0-D3(BJ)": 35.1, "r²SCAN-D4": 29.7, "LC-ωPBE-D3(BJ)": 33.4, "ωB97M-V in C-PCM": 32.2}, "energy_without_thermal_terms_by_ωB97M-V_kJ_per_mol": -23.8, "centre": "Si2", "centre's_charge": 1.92, "centre's_neighbours": [{"atoms": "Si2–O6", "group": "OH(Si), which leaves", "length_ang": 1.926, "bond_order": 0.39, "charge": -0.89, "hydrogen_bonds_accepted": 0}, {"atoms": "Si2–O1", "group": "OH", "length_ang": 1.651, "bond_order": 0.75, "charge": -0.9, "hydrogen_bonds_accepted": 0, "angle_from_the_leaving_atom": 89}, {"atoms": "Si2–F3", "group": "F", "length_ang": 1.697, "bond_order": 0.5, "charge": -0.61, "hydrogen_bonds_accepted": 1, "angle_from_the_leaving_atom": 180}, {"atoms": "Si2–O4", "group": "O(Si)", "length_ang": 1.647, "bond_order": 0.68, "charge": -1.01, "hydrogen_bonds_accepted": 0, "angle_from_the_leaving_atom": 86}, {"atoms": "Si2–O8", "group": "O(P)", "length_ang": 1.667, "bond_order": 0.65, "charge": -0.98, "hydrogen_bonds_accepted": 0, "angle_from_the_leaving_atom": 89}], "other_changing_bonds": [{"atoms": "O6–H23", "length_ang": 1.123, "bond_order": 0.5}, {"atoms": "O10–H23", "length_ang": 1.316, "bond_order": 0.32}]}, {"point": "the products' complex", "molecules": "Si₂H₅PO₆F⁻ + SiH₄O + 3 H₂O", "free_energy_at_25_C_kJ_per_mol": {"ωB97M-V": 17.7, "PBE0-D3(BJ)": 12.4, "r²SCAN-D4": 11.0, "LC-ωPBE-D3(BJ)": 14.6, "ωB97M-V in C-PCM": 14.4}, "energy_without_thermal_terms_by_ωB97M-V_kJ_per_mol": -43.4, "centre": "Si2", "centre's_charge": 2.0, "centre's_neighbours": [{"atoms": "Si2–O6", "group": "OH(Si), which leaves", "length_ang": 3.657, "bond_order": 0, "charge": -0.95, "hydrogen_bonds_accepted": 0}, {"atoms": "Si2–O1", "group": "OH", "length_ang": 1.61, "bond_order": 0.81, "charge": -0.94, "hydrogen_bonds_accepted": 0}, {"atoms": "Si2–F3", "group": "F", "length_ang": 1.603, "bond_order": 0.63, "charge": -0.58, "hydrogen_bonds_accepted": 0}, {"atoms": "Si2–O4", "group": "O(Si)", "length_ang": 1.608, "bond_order": 0.74, "charge": -1.01, "hydrogen_bonds_accepted": 0}, {"atoms": "Si2–O8", "group": "O(P)", "length_ang": 1.625, "bond_order": 0.72, "charge": -0.99, "hydrogen_bonds_accepted": 0}]}], "barrier": {"at_25_C_kJ_per_mol": {"ωB97M-V": 39.8, "PBE0-D3(BJ)": 37.2, "r²SCAN-D4": 35.7, "LC-ωPBE-D3(BJ)": 35.5, "ωB97M-V in C-PCM": 39.1}, "range_over_the_methods_kJ_per_mol": 4.3, "that_range_as_percent_of_ωB97M-V's_barrier": 11, "by_ωB97M-V_it_runs": "from the reactants' complex to saddle 2", "its_parts_by_ωB97M-V_kJ_per_mol": {"energy_in_a_vacuum": 22.1, "the_continuum": 20.0, "zero_point_energy": -6.8, "thermal_enthalpy": -2.7, "minus_T_times_entropy": 7.2}, "the_same_rise_by_the_structures'_B3LYP-D4_kJ_per_mol": 42.2}, "rates": [{"celsius": 25, "barrier_by_ωB97M-V_kJ_per_mol": 39.8, "log10_of_the_rate_per_second_with_1_mol_per_L_of_etchant": {"ωB97M-V": 5.8, "PBE0-D3(BJ)": 6.3, "r²SCAN-D4": 6.5, "LC-ωPBE-D3(BJ)": 6.6, "ωB97M-V in C-PCM": 5.9}, "log10_of_the_dilute_rate_constant_from_the_separate_reactants_by_ωB97M-V_L_per_mol_s": 6.1}, {"celsius": 80, "barrier_by_ωB97M-V_kJ_per_mol": 49.7, "log10_of_the_rate_per_second_with_1_mol_per_L_of_etchant": {"ωB97M-V": 5.5, "PBE0-D3(BJ)": 6.0, "r²SCAN-D4": 6.8, "LC-ωPBE-D3(BJ)": 6.2, "ωB97M-V in C-PCM": 6.4}}, {"celsius": 160, "barrier_by_ωB97M-V_kJ_per_mol": 66.5, "log10_of_the_rate_per_second_with_1_mol_per_L_of_etchant": {"ωB97M-V": 4.9, "PBE0-D3(BJ)": 5.3, "r²SCAN-D4": 5.9, "LC-ωPBE-D3(BJ)": 5.5, "ωB97M-V in C-PCM": 5.6}}], "another_path": {"mechanism": "associative: the centre takes a new group, and the bond breaks afterwards", "points": ["the reactants' complex", "saddle 1", "intermediate 1", {"point": "saddle 3", "what": "Between the two ends of its descents, H23 moves from O10 to O14 and H28 moves from O14 to O6.", "unstable_mode_per_cm": "564i", "that_mode_mostly_changes": ["O14–H28", "O6–H28"], "free_energy_at_25_C_kJ_per_mol": {"ωB97M-V": 45.9, "PBE0-D3(BJ)": 44.1, "r²SCAN-D4": 35.5, "LC-ωPBE-D3(BJ)": 40.4, "ωB97M-V in C-PCM": 49.4}, "energy_without_thermal_terms_by_ωB97M-V_kJ_per_mol": -21.5, "note": "By ωB97M-V, with the thermal terms, it lies under a neighbouring minimum, and so is no barrier from that side.", "centre": "Si2", "centre's_charge": 1.91, "centre's_neighbours": [{"atoms": "Si2–O6", "group": "OH(Si), which leaves", "length_ang": 1.832, "bond_order": 0.45, "charge": -0.91, "hydrogen_bonds_accepted": 0}, {"atoms": "Si2–O1", "group": "OH", "length_ang": 1.659, "bond_order": 0.74, "charge": -0.91, "hydrogen_bonds_accepted": 0, "angle_from_the_leaving_atom": 89}, {"atoms": "Si2–F3", "group": "F", "length_ang": 1.735, "bond_order": 0.48, "charge": -0.62, "hydrogen_bonds_accepted": 1, "angle_from_the_leaving_atom": 178}, {"atoms": "Si2–O4", "group": "O(Si)", "length_ang": 1.658, "bond_order": 0.67, "charge": -1.01, "hydrogen_bonds_accepted": 0, "angle_from_the_leaving_atom": 87}, {"atoms": "Si2–O12", "group": "O(P)", "length_ang": 1.662, "bond_order": 0.65, "charge": -0.99, "hydrogen_bonds_accepted": 0, "angle_from_the_leaving_atom": 91}], "other_changing_bonds": [{"atoms": "O6–H28", "length_ang": 1.2, "bond_order": 0.42}, {"atoms": "O10–H23", "length_ang": 1.525, "bond_order": 0.19}, {"atoms": "O14–H23", "length_ang": 1.03, "bond_order": 0.64}, {"atoms": "O14–H28", "length_ang": 1.214, "bond_order": 0.41}]}, {"point": "intermediate 2", "what": "an adduct", "molecules": "Si₃H₉PO₇F⁻ + 3 H₂O", "free_energy_at_25_C_kJ_per_mol": {"ωB97M-V": 46.9, "PBE0-D3(BJ)": 47.9, "r²SCAN-D4": 42.3, "LC-ωPBE-D3(BJ)": 43.8, "ωB97M-V in C-PCM": 49.4}, "energy_without_thermal_terms_by_ωB97M-V_kJ_per_mol": -25.8, "centre": "Si2", "centre's_charge": 1.92, "centre's_neighbours": [{"atoms": "Si2–O6", "group": "OH(Si), which leaves", "length_ang": 1.957, "bond_order": 0.36, "charge": -0.85, "hydrogen_bonds_accepted": 0}, {"atoms": "Si2–O1", "group": "OH", "length_ang": 1.649, "bond_order": 0.75, "charge": -0.9, "hydrogen_bonds_accepted": 0, "angle_from_the_leaving_atom": 89}, {"atoms": "Si2–F3", "group": "F", "length_ang": 1.693, "bond_order": 0.51, "charge": -0.61, "hydrogen_bonds_accepted": 1, "angle_from_the_leaving_atom": 177}, {"atoms": "Si2–O4", "group": "O(Si)", "length_ang": 1.647, "bond_order": 0.68, "charge": -1.01, "hydrogen_bonds_accepted": 0, "angle_from_the_leaving_atom": 84}, {"atoms": "Si2–O12", "group": "O(P)", "length_ang": 1.647, "bond_order": 0.68, "charge": -0.99, "hydrogen_bonds_accepted": 0, "angle_from_the_leaving_atom": 89}]}, {"point": "saddle 4", "what": "Between the two ends of its descents, Si2–O6 breaks.", "unstable_mode_per_cm": "86i", "that_mode_mostly_changes": ["Si2–O6"], "free_energy_at_25_C_kJ_per_mol": {"ωB97M-V": 47.1, "PBE0-D3(BJ)": 50.1, "r²SCAN-D4": 44.7, "LC-ωPBE-D3(BJ)": 46.9, "ωB97M-V in C-PCM": 46.8}, "energy_without_thermal_terms_by_ωB97M-V_kJ_per_mol": -24.0, "centre": "Si2", "centre's_charge": 1.94, "centre's_neighbours": [{"atoms": "Si2–O6", "group": "OH(Si), which leaves", "length_ang": 2.16, "bond_order": 0.25, "charge": -0.86, "hydrogen_bonds_accepted": 0}, {"atoms": "Si2–O1", "group": "OH", "length_ang": 1.637, "bond_order": 0.77, "charge": -0.9, "hydrogen_bonds_accepted": 0, "angle_from_the_leaving_atom": 84}, {"atoms": "Si2–F3", "group": "F", "length_ang": 1.665, "bond_order": 0.54, "charge": -0.6, "hydrogen_bonds_accepted": 1, "angle_from_the_leaving_atom": 179}, {"atoms": "Si2–O4", "group": "O(Si)", "length_ang": 1.628, "bond_order": 0.7, "charge": -1.01, "hydrogen_bonds_accepted": 0, "angle_from_the_leaving_atom": 82}, {"atoms": "Si2–O12", "group": "O(P)", "length_ang": 1.636, "bond_order": 0.69, "charge": -0.99, "hydrogen_bonds_accepted": 0, "angle_from_the_leaving_atom": 85}]}, "the products' complex"], "barrier_at_25_C_kJ_per_mol": {"ωB97M-V": 48.8, "PBE0-D3(BJ)": 52.1, "r²SCAN-D4": 50.7, "LC-ωPBE-D3(BJ)": 49.1, "ωB97M-V in C-PCM": 56.3}}, "net_reaction": {"about": "That bond's reaction with the neutral reagent, between separate molecules in the continuum with no explicit water, each at 1 mol/L but for water, which is pure. Against eight measured equilibria, ωB97M-V's net reactions are 28 kJ/mol (109%) too favourable for the four in which HF replaces a borate's OH, and 6 (47%) off on average for the rest.", "smiles": "O=P(O)(O)O + O[Si](F)(O[SiH3])O[SiH3] >> O=P(O)(O)O[Si](O)(F)O[SiH3] + O[SiH3]", "free_energy_at_25_C_kJ_per_mol": {"ωB97M-V": 14.8, "PBE0-D3(BJ)": 15.1, "r²SCAN-D4": 15.4, "LC-ωPBE-D3(BJ)": 14.2, "CCSD(T)": 16.3, "ωB97M-V in C-PCM": 18.2}, "energy_without_thermal_terms_by_ωB97M-V_kJ_per_mol": 8.7}, "other_saddles_or_held_points": {"about": "These are the structures' own B3LYP-D4 energies, with no thermal terms, above the reactants' complex. None is on the paths above.", "list": [{"between": ["intermediate 1", "an adduct"], "is_a_saddle": true, "energy_kJ_per_mol": 45.2, "changing_bonds_ang": ["O–H 1.22", "O–H 1.55", "O–H 1.20", "O–H 1.03"]}]}, "starts_in_the_search": 10073, "series": ["Si(OSiH₃)–OSiH₃, with OH or F on the centre, in which what changes is the number of F groups on the centre", "Si(OSiH₃)(OH)F–OSiH₃ with each etchant"], "structures_ang": {"the separate cluster": ["O -0.036 1.935 1.683", "Si -0.696 0.693 0.876", "F -2.232 0.541 1.327", "O 0.033 -0.699 1.204", "Si 0.593 -2.206 0.819", "O -0.705 1.048 -0.687", "Si 0.006 1.162 -2.175", "H 0.151 1.854 2.631", "H -0.295 -3.216 1.436", "H 1.966 -2.336 1.355", "H 0.599 -2.362 -0.654", "H 0.377 2.574 -2.418", "H -0.974 0.709 -3.186", "H 1.213 0.304 -2.208"], "the reactants' complex": ["O -3.129 -0.266 -1.535", "Si -2.196 -1.576 -1.628", "F -3.123 -2.659 -2.388", "O -1.847 -2.269 -0.211", "Si -1.442 -2.066 1.376", "O -0.900 -1.419 -2.576", "Si 0.675 -0.961 -2.757", "O -2.104 1.925 -0.599", "P -0.752 1.646 0.004", "O -0.227 0.242 -0.146", "O -0.834 2.039 1.551", "O 0.260 2.697 -0.650", "O 2.831 2.236 -0.147", "O 2.157 -0.177 0.906", "O 1.015 0.932 3.113", "H -2.751 0.599 -1.176", "H -2.022 -0.826 1.932", "H -2.033 -3.225 2.094", "H 0.022 -2.106 1.558", "H 1.120 -1.563 -4.039", "H 1.519 -1.500 -1.670", "H 0.802 0.507 -2.862", "H 1.264 -0.139 0.455", "H -0.140 1.616 2.140", "H 3.176 2.805 0.558", "H 1.229 2.543 -0.439", "H 2.525 -1.054 0.729", "H 2.762 1.335 0.256", "H 0.616 0.273 3.701", "H 1.527 0.410 2.448"], "saddle 1": ["O -2.813 0.063 -0.749", "Si -1.631 -1.047 -0.860", "F -2.587 -2.319 -1.302", "O -1.034 -1.693 0.533", "Si -0.428 -3.179 0.953", "O -0.637 -1.077 -2.151", "Si 0.514 -0.134 -2.868", "O -1.866 2.561 -0.291", "P -0.500 2.095 0.123", "O -0.214 0.650 -0.258", "O -0.263 2.248 1.693", "O 0.588 3.066 -0.492", "O 3.006 2.150 0.029", "O 2.074 -0.322 0.781", "O -0.989 -0.026 2.813", "H -2.572 1.013 -0.602", "H 0.373 -2.992 2.182", "H -1.536 -4.126 1.217", "H 0.422 -3.700 -0.143", "H 0.042 1.252 -3.078", "H 0.743 -0.753 -4.198", "H 1.794 -0.148 -2.129", "H 1.186 -0.053 0.430", "H -0.552 1.426 2.197", "H 3.544 2.040 -0.771", "H 1.537 2.763 -0.323", "H 1.951 -0.394 1.739", "H 2.789 1.229 0.325", "H -1.882 -0.010 3.190", "H -1.058 -0.585 2.009"], "intermediate 1": ["O 0.832 -1.291 -1.166", "Si -0.821 -1.069 -0.963", "F -1.125 -2.512 -1.863", "O -1.664 -0.179 -2.086", "Si -1.810 1.428 -2.410", "O -1.616 -1.690 0.356", "Si -2.415 -3.085 0.692", "O -2.291 1.148 1.591", "P -0.838 1.066 1.301", "O -0.416 0.432 -0.043", "O -0.124 0.269 2.469", "O -0.212 2.519 1.270", "O 2.002 2.826 -0.066", "O 2.833 0.262 -0.352", "O 2.469 -0.043 2.316", "H 1.058 -2.069 -1.697", "H -0.486 2.068 -2.602", "H -2.578 1.537 -3.674", "H -2.550 2.147 -1.347", "H -1.514 -4.262 0.609", "H -3.569 -3.289 -0.218", "H -2.919 -2.969 2.082", "H 2.107 -0.319 -0.712", "H 0.877 0.144 2.387", "H 2.671 3.286 0.463", "H 0.663 2.625 0.768", "H 3.642 0.022 -0.827", "H 2.368 1.917 -0.217", "H 2.722 -0.939 2.585", "H 2.705 0.019 1.355"], "saddle 2": ["O -0.234 -2.594 -1.554", "Si 0.038 -1.335 -0.521", "F -1.435 -1.627 0.271", "O 0.932 -1.520 0.850", "Si 0.673 -1.816 2.452", "O 1.710 -0.995 -1.414", "Si 3.215 -1.442 -0.814", "O -0.474 0.193 -0.948", "P 0.168 1.553 -1.471", "O 1.304 1.165 -2.417", "O 0.850 2.189 -0.193", "O -0.915 2.412 -2.035", "O -3.397 2.137 -0.946", "O -2.736 0.670 1.289", "O -0.630 2.241 1.937", "H 0.451 -2.728 -2.225", "H -0.190 -0.767 3.044", "H 1.999 -1.799 3.110", "H 0.042 -3.143 2.645", "H 3.616 -0.606 0.338", "H 3.176 -2.873 -0.453", "H 4.167 -1.224 -1.928", "H 1.645 -0.031 -1.987", "H 0.253 2.256 0.629", "H -2.513 2.241 -1.383", "H -3.940 1.657 -1.588", "H -3.031 1.150 0.476", "H -2.328 -0.151 0.955", "H -0.991 3.119 2.136", "H -1.423 1.667 1.745"], "the products' complex": ["O 2.005 -0.610 -1.495", "Si 1.010 0.576 -1.050", "F 1.653 1.931 -1.616", "O -0.464 0.464 -1.682", "Si -1.678 -0.407 -2.384", "O -0.861 3.561 -0.073", "Si -2.192 3.354 -1.018", "O 0.950 0.706 0.569", "P -0.035 0.682 1.851", "O -1.248 -0.230 1.388", "O -0.571 2.067 2.064", "O 0.740 0.053 2.970", "O 2.052 -2.620 0.211", "O -0.656 -2.648 0.583", "O 2.824 -1.560 2.527", "H 2.079 -1.413 -0.901", "H -2.275 0.425 -3.452", "H -1.117 -1.651 -2.961", "H -2.701 -0.736 -1.369", "H -1.777 3.355 -2.441", "H -2.890 2.082 -0.703", "H -3.154 4.471 -0.817", "H -1.013 -1.178 1.130", "H -0.765 3.008 0.758", "H 2.540 -3.433 0.009", "H 2.418 -2.271 1.075", "H -0.877 -3.332 1.232", "H 0.322 -2.718 0.452", "H 2.070 -0.931 2.699", "H 3.610 -0.999 2.443"], "saddle 3": ["O -0.182 -1.885 2.144", "Si 0.107 -0.875 0.860", "F 1.216 -2.003 0.147", "O 1.279 0.297 0.900", "Si 2.917 0.377 0.746", "O -1.013 0.353 1.629", "Si -0.541 1.845 2.224", "O -1.429 -0.987 -2.883", "P -1.675 -0.252 -1.597", "O -3.111 -0.061 -1.169", "O -1.005 1.196 -1.634", "O -0.904 -1.036 -0.450", "O 1.354 1.070 -2.837", "O -3.365 -0.093 1.360", "O 1.261 -1.675 -2.686", "H 0.273 -2.737 2.081", "H 3.316 1.749 1.138", "H 3.580 -0.603 1.640", "H 3.336 0.129 -0.654", "H -1.771 2.401 2.839", "H 0.497 1.698 3.266", "H -0.089 2.758 1.154", "H -3.382 -0.116 0.331", "H -0.096 1.209 -2.063", "H 2.112 1.465 -2.381", "H 1.491 0.091 -2.784", "H -3.603 -0.982 1.673", "H -2.187 0.108 1.569", "H 0.291 -1.562 -2.834", "H 1.326 -1.877 -1.732"], "intermediate 2": ["O -0.099 -2.017 2.079", "Si 0.165 -1.005 0.804", "F 1.237 -2.103 0.088", "O 1.281 0.205 0.875", "Si 2.917 0.374 0.737", "O -0.999 0.315 1.660", "Si -0.494 1.832 2.199", "O -1.346 -1.028 -2.895", "P -1.632 -0.290 -1.617", "O -3.072 -0.080 -1.238", "O -0.928 1.142 -1.623", "O -0.910 -1.093 -0.441", "O 1.419 1.027 -2.849", "O -3.466 -0.091 1.357", "O 1.315 -1.716 -2.767", "H -0.677 -1.674 2.775", "H 3.236 1.763 1.136", "H 3.612 -0.578 1.637", "H 3.353 0.146 -0.660", "H -1.703 2.419 2.826", "H 0.567 1.672 3.212", "H -0.053 2.690 1.083", "H -3.427 -0.126 0.353", "H -0.021 1.149 -2.056", "H 2.186 1.410 -2.397", "H 1.554 0.046 -2.820", "H -3.736 -0.977 1.645", "H -2.024 0.130 1.605", "H 0.340 -1.585 -2.881", "H 1.406 -1.958 -1.827"], "saddle 4": ["O 0.156 -2.225 1.925", "Si 0.311 -1.164 0.688", "F 1.304 -2.152 -0.213", "O 1.318 0.110 0.805", "Si 2.897 0.564 0.661", "O -0.949 0.108 1.897", "Si -0.468 1.595 2.494", "O -1.396 -0.931 -2.823", "P -1.626 -0.145 -1.453", "O -3.101 -0.140 -1.176", "O -0.914 1.179 -1.463", "O -0.924 -1.111 -0.385", "O 1.544 1.316 -2.532", "O -3.474 -0.276 1.475", "O 1.235 -1.362 -3.018", "H -0.372 -1.913 2.674", "H 3.536 -0.094 -0.500", "H 2.924 2.034 0.501", "H 3.620 0.186 1.899", "H 0.721 1.404 3.350", "H -0.175 2.555 1.408", "H -1.598 2.107 3.307", "H -3.443 -0.266 0.478", "H 0.630 1.329 -2.138", "H 1.481 1.848 -3.338", "H 1.484 -0.412 -2.888", "H -3.759 -1.170 1.718", "H -1.947 -0.065 1.787", "H 1.409 -1.776 -2.155", "H -0.424 -1.132 -2.985"]}, "run_times": ["search by a learned potential (OrbMol-v2) plus a model of solvation (30 atoms): 617 s on 32 vCPUs (AMD EPYC).", "convergence of saddles, with the descents to their ends, by B3LYP-D4 in C-PCM water, in PySCF, 5 runs (30 atoms): 898 to 1,289 s each on 16 vCPUs (AMD EPYC, Intel Xeon).", "relaxation of the lowest candidates by B3LYP-D4 in C-PCM water, in PySCF, 4 runs (30 atoms): 480 to 1,118 s each on 16 vCPUs (AMD EPYC, Intel Xeon).", "vibrations by B3LYP-D4 in C-PCM water, in PySCF, 8 runs (30 atoms): 725 to 1,340 s each on 32 vCPUs (AMD EPYC).", "search by a learned potential (OrbMol-v2) plus a model of solvation, 3 runs (14 to 16 atoms): 109 to 438 s each on 16 vCPUs (AMD EPYC).", "relaxation of the lowest candidates by B3LYP-D4 in C-PCM water, in PySCF, 4 runs (6 to 16 atoms): 17 to 327 s each on 4 vCPUs (AMD EPYC).", "vibrations by B3LYP-D4 in C-PCM water, in PySCF, 3 runs (14 to 16 atoms): 130 to 239 s each on 16 vCPUs (AMD EPYC).", "search by a learned potential (OrbMol-v2) plus a model of solvation, 2 runs (6 to 8 atoms): 18 to 161 s each on 4 vCPUs (AMD EPYC).", "vibrations by B3LYP-D4 in C-PCM water, in PySCF, 2 runs (6 to 8 atoms): 21 to 79 s each on 4 vCPUs (AMD EPYC).", "relaxation of the lowest candidates by B3LYP-D4 in C-PCM water, in PySCF (16 atoms): 316 s on 8 vCPUs (Intel Xeon).", "def2-TZVPD single points in PySCF, in four functionals in SMD water, and in ωB97M-V also in C-PCM and a vacuum, 8 runs (30 atoms): 884 to 1,150 s each on 8 vCPUs (AMD EPYC, Intel Xeon).", "def2-TZVPD single points in PySCF, in four functionals in SMD water, and in ωB97M-V also in C-PCM and a vacuum, 5 runs (6 to 16 atoms): 39 to 292 s each on 4 vCPUs (AMD EPYC)."]}